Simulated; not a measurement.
{"formula": "Ti3Pt5", "space_group": "Fmmm", "property": "magnetic ground state among collinear orders", "method": {"name": "r²SCAN", "program": "dft", "known_error": "On metals with no moment on V to Ni or in an f shell in our tests, it told rightly whether a magnet has a net moment or is an antiferromagnet in 4 of 7, gave moments to 7 of 18 that have no magnetic order, and made weak magnets' moments several times too large. Its competing phases and elements may have used any of our builds. Put on one zero, their energies agreed within 0.13 meV per atom in nine of ten, but about one magnetic run in fifty ended in another state."}, "notes": ["The moments are spins alone, and a site's is that within a sphere whose radius is about 0.4 of its atom's shortest bond.", "A label such as Ti1 counts that element's sites, in the structure's order.", "The values with spin–orbit coupling rest on a further run, with no atom moved and the spins started along c. All the others leave it out.", "r²SCAN can give a metal moments that are too large, or that the real one lacks, and can choose the wrong order."], "caution": "Some of these results are doubtful; see the notes after them.", "values": {"magnetic_order": "antiferromagnetic", "kind_of_order_is_decided_in_this_method": false, "net_moment_μB_per_formula_unit": 0.0, "site_moments_μB": {"Ti1": [0.19, -0.19], "Ti2": [0.41, -0.41]}, "with_spin_orbit": {"sizes_of_spin_moments_μB": {"Ti": {"from": 0.17, "to": 0.41}}}, "without_it_on_the_same_k_points": {"sizes_of_spin_moments_μB": {"Ti": {"from": 0.18, "to": 0.42}}}, "list_of_orders": [{"order": "the ground state's order (spins opposed in none of the Ti2–Ti2 pairs at 2.80 Å, all at 3.91 Å, all of the Ti1–Ti2 pairs at 4.72 Å and none of the Ti2–Ti2 pairs at 5.32 Å)", "energy_meV_per_magnetic_atom": -3.2}, {"order": "parallel spins (0.4 μB on only 2/3 of the Ti)", "energy_meV_per_magnetic_atom": 0}, {"order": "spins opposed in none of the Ti2–Ti2 pairs at 2.80 Å, all at 3.91 Å and all at 5.32 Å (0.4 μB on only 2/3 of the Ti)", "energy_meV_per_magnetic_atom": 5.0}]}, "structure": {"cell": {"a": 5.556, "b": 7.81, "c": 11.26}, "sites": [["Ti", "4a", 0, 0, 0], ["Ti", "8i", 0, 0, 0.2637], ["Pt", "4b", 0, 0, 0.5], ["Pt", "16j", 0.25, 0.25, 0.1273]], "relaxed_in": "r²SCAN", "starting_structure": "a calculated one from the Alexandria database"}, "ground_state": {"method": "r²SCAN", "program": "dft", "energy_above_hull_meV_per_atom": 68}, "notes_on_the_results": {"notes": ["By their coarse meshes of k-points, the list's energies can be several meV off.", "The crystal lies 68 meV per atom above another structure of this formula, a measured one (COD 1522192) in space group Ibam.", "The magnetic order is undecided, since the lowest states are too close to rank with confidence. One of them has a net moment of 1.0 μB per formula unit, and the values are for another. Spins are parallel out to 2.79 Å, and opposed in all of the Ti2–Ti2 pairs at 3.92 Å and in all at 4.79 Å. That leaves out the Ti atoms with smaller moments. The spins form alternating (010) layers, 3.9 Å apart.", "This is the lowest state found from 12 collinear starts. The list's distances and energies, per magnetic atom, are from rougher runs with fewer k-points, on the structure relaxed from parallel spins. With the two compared states relaxed and with the full k-points, this state lies 3.2 meV per magnetic atom below parallel spins. The list leaves out further states, from +7.2 up. The atoms that count as magnetic here are 2/3 of the Ti."]}}